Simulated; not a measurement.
{"formula": "Ba2ZrSe4", "space_group": "I4/mmm", "property": "orbital make-up of the electronic states", "method": {"name": "r²SCAN+rVV10, with Löwdin's projections of the states", "program": "our DFT code", "known_error": "In our tests on 61 crystals, our DFT code and VASP agreed within 0.05 eV on a centre and 1 point on a share nine times in ten, but another choice of orbitals often changes a share by 10 to 60% of itself, and typically moves a centre by 0.1 eV, or by 0.3 for an early metal's d and 0.7 for a metal's p."}, "notes": ["Our DFT code projects the states on free atoms' orbitals, made orthogonal by Löwdin's method, and our own script averages over energy, so counts and shares are approximate.", "A shell's centre is the mean energy of the middle 80% of its filled states, over all its element's atoms, and its marks are the means around their 10% and 90% points. Its count includes its share of the bonds, so a formally empty shell has one too.", "Energies are from the valence-band top, and states are counted down to −17 eV. A shell may have gaps between its marks, so its centre is a mean and needn't be a level. Weight in a distant band can pull a mark far out, and the centre too.", "The shares of the highest filled and the lowest empty state are means over any states that are degenerate with them. Those within 0.3 eV can differ, since a flatter band nearby can outweigh that state.", "The rest of the states lies in shells that aren't named, such as most elements' outer s, or in no orbital, as between the atoms. Most metals' empty p shells aren't projected on, so their neighbours' counts and shares take in part of that weight.", "The empty d shell of Ba is projected on for the shares, and not for the counts.", "The d shell of Ba is wide enough to take in part of the neighbours' states, so its weight in the filled states can be too high.", "These states are calculated without spin–orbit coupling, which would split Ba 5p and Se 4p."], "caution": "The crystal's structure or ground state is in some doubt; see the notes after the results.", "values": {"filled_shells": {"Ba 5p": {"electrons_per_atom": 6.0, "centre_eV": -12.75, "lower_mark_eV": -13.2, "upper_mark_eV": -11.9}, "Zr 4d": {"electrons_per_atom": 2.8, "centre_eV": null, "lower_mark_eV": null, "upper_mark_eV": -1.5}, "Se 4p": {"electrons_per_atom": 5.0, "centre_eV": -1.85, "lower_mark_eV": -3.6, "upper_mark_eV": -0.4}}, "shares_within_0.3_eV_of_the_valence_band_top_percent": {"Se 4p": 92, "Ba 5d": 5, "Zr 4d": 1, "the rest": 2}, "shares_within_0.3_eV_of_the_conduction_band_bottom_percent": {"Zr 4d": 83, "Se 4p": 7, "Ba 5d": 6, "the rest": 4}, "shares_of_the_highest_filled_state_percent": {"Se 4p": 96, "Ba 5d": 3, "the rest": 1}, "shares_of_the_lowest_empty_state_percent": {"Zr 4d": 90, "Ba 5d": 7, "the rest": 4}}, "structure": {"cell": {"a": 5.169, "c": 16.373}, "sites": [["Ba", "4e", 0, 0, 0.359], ["Zr", "2a", 0, 0, 0], ["Se", "4c", 0, 0.5, 0], ["Se", "4e", 0, 0, 0.1652]], "relaxed_in": "r²SCAN+rVV10", "starting_structure": "a calculated one, made by putting other elements into a structure from the Materials Project or the Crystallography Open Database and relaxing it with the learned potential PET-OMat"}, "ground_state": {"method": "r²SCAN+rVV10", "program": "our DFT code", "energy_above_hull_meV_per_atom": 47, "magnetic_order": "none"}, "notes_on_the_results": {"notes": ["Part of Zr 4d lies far down, among the s bands, which pull its lower mark down to −9.7 eV, and can pull its centre too, which comes out at −3.28 eV, so neither is given as a value.", "The highest energy at which Ba 5p holds most of the states is −12.65 eV, with no empty range between that and the next filled states.", "The remaining notes are on the crystal's structure and ground state.", "At its size, the gap in r²SCAN+rVV10 is typically 20 to 40% too narrow, by our tests, and can be under half the real one."]}, "run_times": {"this_property": ["Our DFT code, r²SCAN+rVV10 single point with density of states, 2 runs (7 atoms, 6×6×6 k-mesh, 11×11×11 k-mesh for the density of states): 14 to 17 s each on 16 vCPUs (AMD EPYC).", "Of these, the runs added for the analysis of the shells (methods run: r²SCAN+rVV10) used 3.7 vCPU-minutes.", "Of these, the runs added for the analysis of the band edges (methods run: r²SCAN+rVV10) used 4.5 vCPU-minutes.", "A calculation may also rest on runs that weren't added for it."]}}